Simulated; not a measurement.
{"formula": "GaVO4", "space_group": "Cmcm", "property": "point defect", "of": {"defect": "Mo on V's site"}, "method": {"name": "r²SCAN supercell at one k-point, searched from several starting structures in PBEsol, relaxed in VASP, given its energies by single points in our DFT code, corrected for its size, and set against HSE06's band edges", "program": "VASP 6.6.1 for the supercells' structures, with our DFT code for their energies, our DFT code for the band edges and the permittivity, and pydefect 0.10.1 for the correction", "known_error": "Twenty donors' levels were 0.15 eV from measured ones on average, but the seven deeper than 0.1 eV were 0.4 off and the worst 1.4; formation energies were 0.5 eV off for Schottky and Frenkel pairs, nearly all in halides, and a like calculation of neutral oxygen vacancies was 0.8 eV off. All those tests but the oxygen vacancies' had VASP's energies for the supercells, and not our DFT code's. The cells weren't relaxed again in our DFT code, which would usually change the energies only slightly."}, "notes": ["Charges from +1 to −1 were calculated, in a supercell of 96 atoms whose images lie 11.2 Å apart. There, at one mean-value k-point, away from Γ, VASP relaxed eight defect structures with PBEsol, and then, with r²SCAN, the best at each charge that the defect held. A relaxation stops, often at its first step in the second functional, once it is predicted to gain under 4 meV more in the first or 8 meV in the second, and that gain is counted. One that runs out of steps may have up to 50 meV left. The size correction (after Kumagai and Oba) uses a static permittivity of 8.9 to 12.8 by axis.", "Only the nearest neighbours are listed, so longer bonds may be left out. In such a compound of V, HSE06's gap may be too wide as well as too narrow, and the levels' depths err with it. The edges' error also passes into the formation energies of charged states, and of those with a shallow or localised carrier.", "The remaining notes are on the crystal's structure and ground state.", "In our tests on thirteen oxides of pentavalent V, the gap in r²SCAN was from 13% narrower than the measured one to 30% wider, and more often wider."], "caution": "Some of these results are doubtful; see the notes after them.", "values": {"host_band_gap_eV": 4.76, "stable_charges": [1, 0], "further_charges_may_be_stable": true, "transition_levels": [{"charges": "+1/0", "above_valence_band_eV": null, "below_conduction_band_eV": null}], "formation_energy_with_fermi_level_at_valence_band_top_eV": {"+1": -2.25, "0": null}, "formation_energy_with_fermi_level_in_mid_gap_eV": 0.13, "growth_for_these_energies": {"favours_the_defect": "most", "chemical_potentials_from_elements_at_0_K_eV": {"Mo": -3.26, "V": -4.53}, "in_equilibrium_with": ["solid Ga₂O₃ from the Materials Project", "solid Mo₄O₁₁ from OQMD", "solid V₆O₁₃ from the Materials Project"]}, "unpaired_electrons": {"+1": 0, "0": 1}}, "structure": {"cell": {"a": 5.576, "b": 8.194, "c": 6.017}, "sites": [["Ga", "4a", 0, 0, 0], ["V", "4c", 0, 0.3579, 0.25], ["O", "8f", 0, 0.238, 0.0297], ["O", "8g", 0.2338, 0.9794, 0.25]], "relaxed_in": "r²SCAN", "starting_structure": "a calculated one from the Alexandria database"}, "ground_state": {"method": "r²SCAN", "program": "our DFT code", "energy_above_hull_meV_per_atom": 0, "magnetic_order": "none"}, "notes_on_the_results": {"notes": ["Aligned by the mean electrostatic potential, HSE06's valence-band top lies 0.72 eV below r²SCAN's, and its conduction-band bottom 0.52 eV above r²SCAN's, whose gap is 3.52 eV with the supercell's settings. Unless it is said below, a deep level stays put while those edges move, so its depth changes by that edge's shift.", "The formation energies and levels are from single points in our DFT code with r²SCAN, at the same k-point, on the structures that VASP relaxed: the perfect cell's and the defect's at charges of +1 and 0, and also as the trapped electron distorts it. The elements' energies are our DFT code's too, as the chemical potentials are. The structures, the spins, the orbitals that decide which states count and the relaxation that follows a capture are VASP's. So are r²SCAN's own gap and band edges above.", "It isn't known whether the defect can turn negative.", "At a charge of +1, it has 4 O at 1.71 to 1.81 Å, where V had 4 O at 1.65 to 1.79 Å. At a charge of 0 the defect has the localised electron. 66% of its orbital is on one Mo, with 16% in all on two O nearby. The Mo's 4 bonds to O, of 1.71 to 1.81 Å, lengthen by between 0.04 and 0.08 Å.", "The following capture's numbers are only for information, and aren't settled, since the energy of one of its two charges isn't. At a charge of 0 the defect can capture a hole from the valence-band top, which frees 3.53 eV. The atoms then move, by 1.9 amu^½ Å in mass-weighted distance, and give 0.94 eV to phonons, so the emission peaks at 2.59 eV. Of that relaxation, 0.28 eV is the correction for the cell's size, mostly for the ions' polarisation beyond it. The motion and its forces are only those within the cell. By the forces that set off that motion, the phonons' mean energy is 78 meV, and so the Huang–Rhys factor is 12. That makes the band 0.64 eV wide at half its height in the cold, and 0.67 eV at 300 K. The two states' parabolas cross 1.8 eV up, which is the classical barrier to capture without light. Any error in HSE06's gap passes into these energies.", "Where Mo has a partly filled d or f shell, its levels are less sure, since r²SCAN misplaces such a shell. At a charge of −1 the extra electrons spread widely from each of the search's usual starting structures that settled in PBEsol, whose conduction band lies too low. So four distorted starting structures were relaxed again at a k-point where that band lies 0.11 eV higher. None gave a settled structure with those electrons localised in the gap. A DX centre isn't ruled out.", "At a charge of 0 the electron settles deeply on Mo, whose empty d levels r²SCAN may put far too low, so that charge's energy and levels aren't settled.", "These numbers aren't settled, and are only for information. With the Fermi level at the valence-band top, the formation energy came out at 1.28 eV at a charge of 0. A localised carrier's energy is from an orbital of the distorted cell without it, and moves with its band edge from r²SCAN to HSE06. Counted from the valence-band top, the runs put the level (+1/0) at 3.53 eV.", "O₂ is taken as no richer than at 1000 K and 1 bar, and all else is at 0 K. With the Fermi level less than 2.25 eV above the valence-band top its energy is below zero, so it would form until it had pushed the Fermi level back."]}, "run_times": {"this_property": ["Our DFT code, r²SCAN single point, 5 runs: from 12 s (12 atoms, 60 k-points) to 2.6 min (96 atoms, 1 k-point, spin-polarised) on 4 vCPUs (Intel Xeon), summing to 5.8 min.", "Our DFT code, HSE06 single point with band energies (12 atoms, 45 k-points, bands at 3 k-points): 28 s on 16 vCPUs (AMD EPYC).", "Our DFT code, r²SCAN single point with band energies, 2 runs (12 atoms, 180 k-points): 9 s (bands at 18 k-points) and 15 s (bands at 4 k-points) on 4 vCPUs (Intel Xeon).", "Our DFT code, r²SCAN DFPT Γ-point phonons, permittivity and Born charges with their ground state (12 atoms, 60 k-points, further k-points of its own for the field's response): 12 s on 16 vCPUs (AMD EPYC).", "pydefect, finite-size charge corrections, 13 runs: 2 to 5 s each on 4 vCPUs, summing to 35 s.", "Its runs, timed or not, include those on the perfect crystal, and any on an element, but not those behind its hull of competing phases."]}}